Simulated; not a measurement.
{"formula": "Ni12ZnSi3", "space_group": "P4/mmm", "property": "plasma frequency and Fermi velocity", "method": {"name": "r²SCAN", "program": "The DFT code and BoltzTraP2 26.3.1", "known_error": "In our tests on 28 metals, its plasma frequencies missed the measured ones by 13% in the median and were mostly too high, most of all in the magnets Fe and FeSn, at 1.7 and 2.6 times the measured."}, "notes": ["BoltzTraP2 interpolated the bands from 128 irreducible k-points. The sums over the Fermi surface are at 300 K, without spin–orbit coupling. The plasma frequency is Drude's, unscreened. All electrons are taken to have one mean free path λ, which isn't calculated. Correlations that make electrons heavier are left out.", "These are the figures of the magnetic order that is given, and can change much with that order.", "The remaining notes are on the crystal's structure and ground state.", "r²SCAN can give a metal moments that are too large, or that the real one lacks, and can choose the wrong order."], "caution": "The crystal's structure or ground state is in some doubt; see the notes after the results.", "values": {"plasma_frequency_eV": 2.46, "rms_fermi_velocity_1e5_m_per_s": 2.08, "resistivity_times_mean_free_path_1e-16_ohm_m2": 20.3, "lowest_plasma_frequency_eV": 2.01, "highest_plasma_frequency_eV": 2.65, "resistivity_times_mean_free_path_along_best_axis_1e-16_ohm_m2": 17.7, "resistivity_times_mean_free_path_along_worst_axis_1e-16_ohm_m2": 28.8, "spin_polarisation_of_current_percent": 17}, "structure": {"cell": {"a": 3.481, "c": 13.94}, "sites": [["Ni", "1a", 0, 0, 0], ["Ni", "1b", 0, 0, 0.5], ["Ni", "2g", 0, 0, 0.2539], ["Ni", "4i", 0, 0.5, 0.1302], ["Ni", "4i", 0, 0.5, 0.3762], ["Zn", "1c", 0.5, 0.5, 0], ["Si", "1d", 0.5, 0.5, 0.5], ["Si", "2h", 0.5, 0.5, 0.2498]], "relaxed_in": "r²SCAN", "starting_structure": "a calculated one from the Alexandria database"}, "ground_state": {"method": "r²SCAN", "program": "dft", "energy_above_hull_meV_per_atom": 7, "magnetic_order": "ferromagnetic", "kind_of_order_is_decided_in_this_method": false}, "notes_on_the_results": {"notes": ["The plasma frequency is 2.65 eV in the ab plane and 2.01 along c, with a root mean square of 2.46.", "The resistivity times λ is 17.7 × 10⁻¹⁶ Ω m² in the ab plane and 28.8 along c, with a harmonic mean of 20.3.", "The mean plasma frequency is 1.88 eV for the majority spin and 1.59 eV for the minority spin, which add in squares. In these sums the two spins have 0.09 and 0.47 states per eV and atom, with root-mean-square velocities of 3.90 and 1.47 × 10⁵ m/s. With one relaxation time, the current's spin polarisation is 17%, in favour of the majority spin.", "The remaining notes are on the crystal's structure and ground state.", "The magnetic order is undecided, since the lowest states are too close to rank with confidence."]}, "run_times": {"this_property": ["r²SCAN single point with band energies, 3 runs (16 atoms, 1,568 k-points, spin-polarised): from 52 s (bands at 63 k-points) to 96 s (bands at 320 k-points) on 16 vCPUs (AMD EPYC), summing to 3.3 min.", "BoltzTraP2, band interpolation and Boltzmann transport, 2 runs (16 atoms, 28 bands): 5 s (63 irreducible k-points) and 5 s (128 irreducible k-points) on 4 vCPUs (Intel Xeon).", "Together these used 54 vCPU-minutes."]}}